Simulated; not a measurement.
{"formula": "CuBr", "space_group": "F-43m", "property": "the optical frequencies, with the atoms that move in each", "method": {"name": "lattice dynamics at Γ, starting from the crystal as relaxed in optB86b-vdW", "program": "VASP 6.6.1", "run_in": "optB86b-vdW", "as_run": ["VASP calculated the vibrations at Γ from displacements in optB86b-vdW, for the relaxed crystal."], "in_general": "The harmonic frequencies at the zone centre of the primitive cell are calculated in the ground state's own method and magnetic order, for a metal or an insulator. They leave out the longitudinal shift, anharmonicity and the rest of the zone, so they can't show that a crystal is stable. Against 15 or more crystals' measurements, r²SCAN's and HSE06's highest frequency was typically 2 or 3% off, more if soft. Our DFT code gives the force constants, or VASP the forces on displaced atoms, from which our own scripts take them. The scripts impose the crystal's symmetry and the acoustic sum rule, and find the modes."}, "notes": ["VASP calculated the vibrations at Γ from displacements in optB86b-vdW, for the relaxed crystal."], "values": {"lowest_optical_vibration_at_Γ_in_cm⁻¹": 132, "highest_vibration_at_Γ_without_the_longitudinal_shift_in_cm⁻¹": 132}, "structure": {"cell": {"a": 5.664}, "sites": [["Cu", "4a", 0, 0, 0], ["Br", "4c", 0.25, 0.25, 0.25]], "relaxed_in": "optB86b-vdW", "starting_structure": "a measured one from the Crystallography Open Database"}, "notes_on_the_results": {"notes": ["Optical vibrations at Γ in cm⁻¹: 132 (×3). Its kinetic energy is 56% Cu and 44% Br. In a polar crystal these are the transverse frequencies.", "Each element's frequency in cm⁻¹, if one of its atoms moved in every primitive cell, all in step, with the other atoms held, as a root mean square over sites and directions: Cu 99 and Br 88. The root mean square of all the frequencies at Γ, with the three acoustic ones as zero, is 94 cm⁻¹."]}, "run_times": {"this_calculation": ["VASP, optB86b-vdW forces in one displaced cell for Γ phonons, 4 runs (2 atoms, 9×9×9 k-mesh): 30 to 39 s each on 16 vCPUs, summing to 2.4 min."]}}